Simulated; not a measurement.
{"reaction": "AlH2(NHMe) → AlH3 + HN=CH2", "what": "β-Hydride elimination from NHMe in dihydrido(methylamido)aluminium, in the gas", "ligands": {"NHMe": "methylamido"}, "about": "Each species is calculated as one uncharged molecule in vacuum, in its lowest form found, whatever its form in a real solid, liquid or vapour. Molecules are chosen to fill series, and some have never been made.", "series": ["β-Hydride elimination from NHMe in MH2(NHMe), in the gas", "β-Hydride elimination from X in AlH2X, in the gas", "β-Hydride elimination from NHMe in Al(NHMe)Z2, in the gas"], "method": {"program": "The DFT code, in Gaussian basis sets, with all electrons and scalar relativity (X2C).", "structures": "Shapes, conformers and spins were searched with the learned potential OrbMol-v2. The lowest few of each spin were then relaxed in PBE0-D3(BJ), which also gave the harmonic vibrations. That used x2c-TZVPPall on C and H, and the energies' basis on other atoms.", "energies": "Single points on those structures, each with a search for lower electronic states, in x2c-TZVPPall (quadruple zeta from K on) with added diffuse functions, and with no counterpoise correction. Open shells are unrestricted, and so is a singlet where that lowers it. Each species has the spin that is lowest in ωB97M-V, which is the main method. ωB97M(2) is a double hybrid.", "CCSD(T)": "On restricted Hartree–Fock orbitals, in x2c-TZVPPall, plus MP2's change on going to x2c-QZVPPall with added diffuse functions. Hf to Hg instead have cc-pwCVTZ-PP and cc-pwCVQZ-PP, with core potentials. The valence is correlated, with any shells just under it, and the rest is frozen. It isn't extrapolated to a complete basis.", "thermal_terms": "An ideal gas at 1 bar, of rigid rotors with PBE0-D3(BJ)'s unscaled harmonic vibrations. The entropy of modes under about 100 cm⁻¹ is damped by Grimme's formula. Only one conformer counts, so entropies and free energies of floppy molecules are rough. All the methods share these terms, and the spin–orbit shift.", "charges_and_bond_orders": "Intrinsic charges and spin populations come from the DFT code's own form of intrinsic atomic orbitals, and bond orders are Wiberg–Mayer indices in similar orbitals.", "spin_orbit_coupling": "Only degenerate radicals' first-order lowering is counted, from their PBE0 orbitals, or for a free atom from the DFT code's built-in PBE atom."}, "check_against_measurements": "This kind of step is unchecked, as the check had no such case. On 16 measured enthalpies of reductive elimination (of H2, CH4, SiH4 or a halogen, mostly from groups 13 and 14), ωB97M-V is off by a mean of 11 kJ/mol (3.7%), and passes the marks that were set beforehand.", "check_of_the_search": "Of 139 random reactions that were searched again, with 2.5 times the effort and other random starts, 0 of 263 species and 2 of 32 saddles came out over 4 kJ/mol lower. The largest fall in a barrier was 41 kJ/mol (13%). The reaction enthalpies moved by a mean of 0.1 kJ/mol (0.04%). That leaves out 1 whose repeat hadn't ended.", "products_less_reactants": {"enthalpy_at_298_K_kJ_per_mol": {"ωB97M-V": 205.4, "PBE0-D3(BJ)": 216.4, "r²SCAN-D4": 214.9, "ωB97M(2)": 205.1, "CCSD(T)": 201.7}, "agreement": "The 5 values agree on its sign. They span 15 kJ/mol, or 7% of ωB97M-V's.", "its_parts_kJ_per_mol": {"ωB97M-V electronic energy": 225.3, "spin–orbit shift": 0.0, "PBE0-D3(BJ) zero-point energy": -24.5, "heating to 298 K": 4.5}, "PBE0-D3(BJ)_entropy_at_298_K_J_per_mol_K": 142, "ωB97M-V_Gibbs_energy_at_1_bar_kJ_per_mol": {"298 K": 163, "500 K": 134, "700 K": 106}, "D3(BJ)_dispersion's_part_of_PBE0's_value_kJ_per_mol": 5.1}, "barrier": {"path": "One step, in the reactant's spin, in which a hydrogen moves from the ligand's β carbon to the centre, through a four-membered ring. No other mechanism was searched, and one may be faster.", "search": "It's the lowest found in 16 tries with the learned potential OrbMol-v2, refined in PBE0-D3(BJ). It was followed downhill to both sides in PBE0-D3(BJ) too.", "check_against_measurements": "This reaction counts as unchecked, as the check had too few cases like it. A check on 9 measured activation energies (of β-hydride elimination from alkyls of B, Al and Ga, and of the decay of SiH4, Si2H6 and GeH4) missed its marks, as only 5 gave a saddle in PBE0. With ωB97M-V added for such saddles, 9 of the same cases give one, and ωB97M-V is off by a mean of 10 kJ/mol (6.3%), and most on Si2H6, whose saddle lies under its products. Its changes between like molecules are 83% off, and too few are clear for a verdict.", "notes": ["In enthalpy the saddle lies below the separate products, so parting those takes more than this barrier."], "from_the_separate_reactants_to_the_saddle_without_tunnelling": {"enthalpy_at_298_K_kJ_per_mol": {"ωB97M-V": 162.2, "PBE0-D3(BJ)": 156.8, "r²SCAN-D4": 146.7, "ωB97M(2)": 166.2, "CCSD(T)": 165.0}, "agreement": "The 5 values agree on its sign. They span 19 kJ/mol, or 12% of ωB97M-V's.", "its_parts_kJ_per_mol": {"ωB97M-V electronic energy": 177.3, "spin–orbit shift": 0.0, "PBE0-D3(BJ) zero-point energy": -13.4, "heating to 298 K": -1.7}, "PBE0-D3(BJ)_entropy_at_298_K_J_per_mol_K": -6, "ωB97M-V_Gibbs_energy_at_1_bar_kJ_per_mol": {"298 K": 164, "500 K": 165, "700 K": 167}, "D3(BJ)_dispersion's_part_of_PBE0's_value_kJ_per_mol": -0.9}, "saddle_in_PBE0-D3(BJ)": {"imaginary_wavenumber_cm⁻¹": 380, "breaking": [{"bond": "C–H", "length_Å": 1.992, "order": 0.17}, {"bond": "Al–N", "length_Å": 2.021, "order": 0.43}], "forming": [{"bond": "Al–H", "length_Å": 1.668, "order": 0.65}], "moving_hydrogen's_intrinsic_charge_e": -0.23, "centre's_intrinsic_charge_e": 0.65, "atoms_Å": "Al 0.000 0.000 0.000; H -0.829 0.772 -1.112; H 1.570 -0.048 0.191; C -1.084 -1.811 0.990; N -0.756 -1.855 -0.273; H -2.109 -1.844 1.355; H -0.830 0.112 1.442; H -0.304 -1.963 1.731; H -1.568 -1.805 -0.880"}}, "rates": {"method": "Transition-state theory for this one path, with no tunnelling or recrossing. It's capped where the step or its reverse would outrun the collisions of hard spheres 5 Å across. It's the forward rate alone, in the high-pressure limit, so a small molecule at a reactor's pressure can be far slower, and a surface far faster. The rates aren't checked against measurements, and an error of 10 kJ/mol changes one 8-fold at 300 °C. The methods share their entropies, whose error can be tenfold too, and isn't in the spread.", "200 °C": {"log10_of_the_rate_per_s": {"ωB97M-V": -5.2, "PBE0-D3(BJ)": -6.5, "r²SCAN-D4": -6.3, "ωB97M(2)": -5.7, "CCSD(T)": -5.5}, "spread_across_methods_in_powers_of_ten": 1.2, "in_ωB97M-V": {"set_by": "the products' parting", "ΔH_kJ_per_mol": 205, "log10_of_the_prefactor_of_exp(−ΔH/RT)_per_s": 17.3}}, "300 °C": {"log10_of_the_rate_per_s": {"ωB97M-V": -2.0, "PBE0-D3(BJ)": -2.4, "r²SCAN-D4": -2.2, "ωB97M(2)": -2.4, "CCSD(T)": -2.3}, "spread_across_methods_in_powers_of_ten": 0.4, "in_ωB97M-V": {"set_by": "the saddle", "ΔH_kJ_per_mol": 161, "log10_of_the_prefactor_of_exp(−ΔH/RT)_per_s": 12.7}}, "400 °C": {"log10_of_the_rate_per_s": {"ωB97M-V": 0.2, "PBE0-D3(BJ)": 0.5, "r²SCAN-D4": 0.6, "ωB97M(2)": -0.1, "CCSD(T)": 0.0}, "spread_across_methods_in_powers_of_ten": 0.7, "in_ωB97M-V": {"set_by": "the saddle", "ΔH_kJ_per_mol": 161, "log10_of_the_prefactor_of_exp(−ΔH/RT)_per_s": 12.7}}}, "species": [{"species": "AlH2(NHMe)", "name": "dihydrido(methylamido)aluminium", "formula": "CH6AlN", "spin": "singlet", "starts_relaxed": {"by the learned potential": 24, "by DFT, until clearly higher": 1}, "in_PBE0-D3(BJ)": {"bonds_to_the_centre": [{"ligand": "H", "count": 2, "distances_Å": {"Al–H": 1.582}, "bond_order": 0.92, "relaxed_force_constant_N_per_m": 213, "ligand's_intrinsic_charge_e": -0.23}, {"ligand": "NHMe", "count": 1, "distances_Å": {"Al–N": 1.767}, "bond_order": 1.01, "relaxed_force_constant_N_per_m": 394, "ligand's_intrinsic_charge_e": -0.37}], "angles_degrees": {"H–Al–H": [125], "H–Al–N": [117, 118]}, "centre's_charge_e": {"intrinsic": 0.84, "Bader": 2.28}, "dipole_moment_D": 1.15, "highest_filled_level_eV": -6.9, "orbital_gap_eV": 6.11, "zero_point_energy_kJ_per_mol": 177.8, "entropy_at_298_K_J_per_mol_K": 292, "strongest_harmonic_infrared_bands_[cm⁻¹,km/mol]": [[559, 129], [593, 134], [780, 248], [1155, 91], [1930, 344]], "atoms_Å": "Al 0.000 0.000 0.000; H -0.202 0.529 -1.477; H 0.924 0.678 1.092; C -0.862 -2.142 1.749; N -0.874 -1.462 0.471; H -1.855 -2.178 2.211; H -0.202 -1.615 2.441; H -0.495 -3.171 1.669; H -1.473 -1.922 -0.197"}}, {"species": "AlH3", "name": "aluminium trihydride", "formula": "H3Al", "spin": "singlet", "starts_relaxed": {"by the learned potential": 16, "by DFT, until clearly higher": 3}, "in_PBE0-D3(BJ)": {"bonds_to_the_centre": [{"ligand": "H", "count": 3, "distances_Å": {"Al–H": 1.584}, "bond_order": 0.93, "relaxed_force_constant_N_per_m": 212, "ligand's_intrinsic_charge_e": -0.23}], "angles_degrees": {"H–Al–H": [120]}, "centre's_charge_e": {"intrinsic": 0.7, "Bader": 2.22}, "dipole_moment_D": 0.0, "highest_filled_level_eV": -8.57, "orbital_gap_eV": 6.8, "zero_point_energy_kJ_per_mol": 48.1, "entropy_at_298_K_J_per_mol_K": 208, "strongest_harmonic_infrared_bands_[cm⁻¹,km/mol]": [[702, 324], [785, 414], [1927, 516]], "atoms_Å": "Al 0.000 0.000 0.000; H 0.311 0.949 -1.230; H 1.128 -0.303 1.071; H -1.438 -0.645 0.160"}}, {"species": "HN=CH2", "name": "methanimine", "formula": "CH3N", "smiles": "C=N", "spin": "singlet"}], "run_times": ["search over shapes, conformers and spins, with the learned potential OrbMol-v2, 3 runs (4 to 9 atoms): 11 to 36 s each on 4 vCPUs (AMD EPYC, Intel Xeon).", "PBE0-D3(BJ) relaxations and vibrations, in the DFT code, 3 runs (4 to 9 atoms): 21 to 31 s each on 4 vCPUs (AMD EPYC).", "single points in four functionals, with PBE0's charges and bond orders, in the DFT code, 4 runs (4 to 9 atoms): 12 to 45 s each on 4 vCPUs (AMD EPYC).", "CCSD(T) in a triple-zeta basis, and MP2 in a quadruple-zeta one, in the DFT code, 2 runs (9 atoms): 19 to 35 s each on 8 vCPUs (AMD EPYC, Intel Xeon).", "CCSD(T) in a triple-zeta basis, and MP2 in a quadruple-zeta one, in the DFT code, 2 runs (4 to 5 atoms): 5 to 10 s each on 4 vCPUs (AMD EPYC).", "search for the saddle point, with the learned potential OrbMol-v2 (9 atoms): 117 s on 4 vCPUs (AMD EPYC).", "PBE0-D3(BJ) saddle search and vibrations, in the DFT code (9 atoms): 146 s on 4 vCPUs (AMD EPYC)."]}